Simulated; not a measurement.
{"formula": "Mo2C", "space_group": "Pbcn", "property": "dilute substitutional solute", "of": {"solute": "In"}, "method": {"name": "r²SCAN supercell, relaxed in a fixed cell and corrected for its strain", "program": "dft", "known_error": "In pure non-magnetic metals, plain r²SCAN missed 22 measured heats of solution by 0.13 eV on average and up to 0.5, 32 changes of volume by 0.6 Å³ and up to 3.8, with transition metals' the worst, and 18 bindings with a vacancy by 0.07 eV and up to 0.2, and all three heats at saturation were 0.3 to 0.7 eV too high; no compound was checked."}, "notes": ["One atom of In took the place of one of Mo or C in a supercell of 48 atoms that repeats every 9.3 Å, and the atoms were relaxed in the fixed cell. Each of two unlike sites was calculated.", "No site between the atoms was calculated. Each relaxation kept its starting symmetry, so a lower form with less would have been missed. Zero-point motion and the entropy of vibrations are left out."], "structure": {"cell": {"a": 4.721, "b": 6.053, "c": 5.211}, "sites": [["Mo", "8d", 0.2456, 0.1223, 0.0797], ["C", "4c", 0, 0.3778, 0.25]], "relaxed_in": "r²SCAN", "starting_structure": "a calculated one from the Materials Project"}, "values": {"replaces": "Mo", "heat_of_solution_from_its_element_eV": 2.51, "chemical_potential_of_the_replaced_atom_for_that_heat_from_its_element_eV": -0.08, "heat_of_solution_at_saturation_eV": 2.56, "change_of_volume_Å3_per_solute_atom": 4.7}, "ground_state": {"method": "r²SCAN", "program": "dft", "energy_above_hull_meV_per_atom": 0, "magnetic_order": "none"}, "notes_on_the_results": {"notes": ["Its heat of solution on Mo is 2.51 eV, counted from tetragonal In (space group I4/mmm). That is for the growth of the host that favours the solute most, with a chemical potential, counted from the element at 0 K, of −0.08 eV for Mo, in equilibrium with solid MoC from the Materials Project. It would be 6.99 eV on C, in the growth that favours each. So those differences aren't site preferences. In a growth in which the host is poorest in Mo, the In prefers the site of Mo to that of C by 4.65 eV. In a growth in which the host is poorest in C, the In prefers the site of Mo to that of C by 4.40 eV. At saturation the heat on Mo is 2.56 eV, with chemical potentials, counted from the elements at 0 K, of −0.05 eV for In and −0.08 eV for Mo, in equilibrium with solid MoC from the Materials Project and solid MoIn₄ from Alexandria. That heat depends on how stable solid MoIn₄ really is, for which only a predicted structure was used. The higher that is, the less dissolves.", "Relaxing moves the nearest atoms: 3 C by 0.13 Å outwards on average. By the cell's stress and the host's bulk modulus, each atom of In would swell the crystal by 4.7 Å³, or 38% of a mean atom's volume. For the fixed cell's strain, 0.02 eV has been taken off its energy there. No moment was put on the solute."]}, "run_times": {"this_property": ["Choice of a supercell: 1 s on 16 vCPUs (Intel Xeon).", "r²SCAN single point (12 atoms, 1,024 k-points): 49 s on 4 vCPUs (Intel Xeon Platinum 8259CL).", "r²SCAN single point, 6 runs: from 7 s (12 atoms, 1,024 k-points) to 3.5 min (48 atoms, 256 k-points) on 16 vCPUs (AMD EPYC), summing to 8.3 min.", "r²SCAN relaxation in a fixed cell, 4 runs (48 atoms, 3×3×3 k-mesh): from 33 s (5 steps) to 62 s (10 steps) on 16 vCPUs (AMD EPYC), summing to 3.0 min.", "Together these used 3.1 vCPU-hours.", "Its runs, timed or not, include those on the perfect crystal, but not any shared ones behind its elements' energies and its competing phases."]}}